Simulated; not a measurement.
{"formula": "CdAmTiSbO7", "space_group": "Imma", "property": "band gap", "method": {"name": "HSE06, without phonons or spin–orbit coupling", "program": "our DFT code", "known_error": "We have no test on such magnets, and in our tests on four magnetic dioxides of actinides HSE06 missed the measured gap by 0.3 eV on average."}, "notes": ["The least direct gap is taken within one spin.", "With americium this gap may depend on the code: in our one test, of its diiodide, VASP's was 0.4 eV narrower than our DFT code's.", "HSE06's band edges were sought on its k-mesh, at points where the ground state's bands lie at or near their edges, and where its own levels pointed to a narrower gap. So a place that symmetry doesn't fix is usually taken from those bands, and is only rough.", "Spin–orbit coupling, which is left out, splits a partly filled f shell, and may change this gap markedly.", "Coordinates of k are in the reciprocal axes of the conventional cell.", "The remaining notes are on the crystal's structure and ground state.", "Nearly all the compounds of Am from which the hull is built are copies of like elements' compounds, so a missing competing phase is likelier than usual.", "A partly filled 5f shell has several states in r²SCAN, and a calculation can end in one that is up to 0.1 eV per atom above the lowest, with another gap and another ranking of the magnetic orders. In our tests against measurement, r²SCAN bound trivalent americium too weakly, by about 0.8 eV for each Am atom, and tetravalent by 0.4. So it can make americium divalent where it really isn't.", "The ground state's moments on americium are the spins alone, without the orbital moments that spin–orbit coupling brings. In trivalent americium, the usual kind, the orbital moment cancels the spin, so americium may really have no moment.", "r²SCAN puts the filled 5f levels of americium too high and the empty ones too low, so the real gap may be much wider than r²SCAN's, as it was by 1.5 to 2 eV in our tests of three dioxides.", "r²SCAN can choose the wrong magnetic order, or give one to a crystal that really has none."], "caution": "The crystal's structure or ground state is in some doubt; see the notes after the results.", "structure": {"cell": {"a": 7.22, "b": 7.392, "c": 10.224}, "sites": [["Cd", "4c", 0.25, 0.25, 0.25], ["Am", "4a", 0, 0, 0], ["Ti", "4d", 0.25, 0.25, 0.75], ["Sb", "4b", 0, 0, 0.5], ["O", "4e", 0, 0.25, 0.1296], ["O", "4e", 0, 0.25, 0.423], ["O", "4e", 0, 0.25, 0.8237], ["O", "16j", 0.1998, 0.056, 0.6237]], "relaxed_in": "r²SCAN", "starting_structure": "a guess, made by putting other elements into another crystal's structure, with its cell estimated from like compounds, by learned potentials and a fit to DFT's volumes"}, "values": {"band_gap_eV": 2.54, "gap_type": "indirect", "valence_top_at": "near k = (0.56, 0, 0)", "conduction_bottom_at": "Γ", "least_direct_gap_eV": 2.66, "least_direct_gap_at": "Γ", "band_gap_with_spin_orbit_eV": null}, "ground_state": {"method": "r²SCAN", "program": "our DFT code", "energy_above_hull_meV_per_atom": 0, "band_gap_eV": 0.6, "band_gap_with_spin_orbit_eV": 0.5, "magnetic_order": "ferromagnetic", "kind_of_order_is_decided_in_this_method": false}, "notes_on_the_results": {"notes": ["Both edges belong to the majority spin.", "HSE06 with spin–orbit coupling isn't set up here for magnets. The change that the coupling makes in r²SCAN would leave a gap of 2.45 eV, but what it does to this partly filled shell there needn't hold in HSE06.", "The remaining notes are on the crystal's structure and ground state.", "The magnetic order is undecided, since the lowest states are too close to rank with confidence.", "The gap depends on the order: in r²SCAN and on the same k-points, another state, with opposed spins and no net moment, has a gap that is 0.07 eV wider."]}, "run_times": {"this_property": ["Our DFT code, HSE06 single point with band energies, 2 runs (22 atoms, 3×3×3 k-mesh, bands at 10 k-points, spin-polarised): 6.7 to 8.4 min each on 16 vCPUs (Intel Xeon).", "Our DFT code, PBEsol+U single point, 2 runs (22 atoms, 2×2×2 k-mesh, spin-polarised): 17 to 25 s each on 4 vCPUs (Intel Xeon).", "Our DFT code, PBEsol+U search for the lowest filling of the orbitals (22 atoms, 2×2×2 k-mesh, spin-polarised, light settings): 17 s on 4 vCPUs (Intel Xeon).", "Together these used 4.1 vCPU-hours."]}}